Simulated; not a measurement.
{"subject": "A step of wet etching: the Hf–O bond of Hf(OH)₂F–OHf(OH)₃, attacked in water by OH⁻, with 3 further water molecules", "context": "The cluster is a free molecule that stands for one site of HfO₂, with no lattice to hold it. A metal starts with at most four neighbours here, fewer than it has in many solids, and so may react far more easily than its film. Its levels include its uptake of water, which is taken to be fast, so they aren't like for like with a nonmetal's. It can take up only the case's own few waters, which it shares with any second metal, so it may still have too few. The etchant is met in TMAH, KOH and ammonia baths. Clusters and etchants are crossed systematically, so this needn't be a workable etch, and one step's rate isn't a film's etch rate.", "cluster_smiles": "[OH][Hf]([OH])([OH])[O:2][Hf:1]([OH])([OH])[F]", "etchant_smiles": "[OH-:3]", "numbered_atoms": "1 is the centre, 2 leaves it, and 3 or an atom like it attacks. Protons on N, O, S and halogens are free to move, so the names are of the starting forms.", "total_charge": -1, "method": {"search": "A learned potential (OrbMol-v2), with a correction for the solvent that we fitted to DFT, searched at random for the complexes, intermediates and saddles, with protons passing directly or by way of the other molecules. It kept only paths on which the named etchant breaks the named bond, though a water may bind the centre too, and which leave the cluster's other bonds whole. So an attack by another of the molecules, on another bond or on a capping group may be faster. It also left out structures with a further bridge to a metal, which can be much lower. Most of that search ran on a quicker network that we taught to copy the potential, which then refined the lowest. A second search tried more of the waters on each metal, and other ways of sharing them and their protons, at the minima and saddles of the likelier paths, and a third did so again at those that then seemed to decide the barrier. DFT converged those that seemed clearly lower, and ωB97M-V chose among them. B3LYP-D4 binds each of a metal's ligands about 10 kJ/mol more weakly than ωB97M-V. That, and its liking for H₃O⁺, were then allowed for in choosing those forms, the paths and the side wells. All structures are closed shells, so no path by way of radicals, or of the solid's own electrons and holes, was searched.", "structures_and_vibrations": "B3LYP-D4 in PySCF, in a C-PCM continuum of water with SMD's radii (but at least 2 Å for metals), then converged the lowest candidates, followed each saddle downhill to both its ends by relaxations in short steps, and gave the vibrations, by differences of its forces. Its basis is def2-SVP on H to F, and def2-TZVP on heavier atoms without the main groups' f functions, with diffuse functions on N, chalcogens and halogens. Every structure, vibration and energy here is from DFT or beyond. ", "energies": "Final energies are single points by PySCF, in the def2-TZVPD basis with density fitting, in SMD's continuum of water at 25 °C, with SMD18's radii for Br and I and at least 2 Å for each metal. Elements past Kr have def2's scalar-relativistic core potentials, and there is no other relativity, no spin–orbit coupling and no counterpoise correction. The second continuum is C-PCM, with 1.2 times the van der Waals radii (1.32 Å for H, and at least 2.4 Å for metals) and no surface tensions. The values in a vacuum are on the same structures. There most ions with two or more negative charges don't bind their last electrons, which only the basis holds in. CCSD(T) is a composite estimate of its basis limit in a vacuum, with ωB97M-V's solvation energy added: Hartree–Fock in quadruple zeta, MP2's correlation extrapolated from triple and quadruple zeta (both by PySCF), and Psi4's DLPNO-CCSD(T) less its local MP2 in triple zeta, with its normal cut-offs, but for a tight one on pairs and looser ones on triples. The bases are jun-cc-pV(n+d)Z for H, B to F and Al to Cl, cc-pwCVnZ for the d block, and aug-cc-pwCVnZ less its highest diffuse shell for the heavier p block, with core potentials from Cu on. The d block's outer cores and the heavier p block's d shells are correlated, and other cores are frozen. On 14 small reactions of ours, the local approximation was 0.014 eV (0.6% of their mean size) from canonical CCSD(T) on average, and at most 0.04 eV (3%), and bound every complex a little too weakly.", "charges_and_bond_orders": "Charges, Wiberg's bond orders (both in intrinsic atomic orbitals) and frontier levels are ωB97M-V's in SMD. Atoms are numbered by their lines in that point's own structure, and angles are in degrees.", "free_energies": "A free energy adds to each method's energy the zero-point and thermal terms of a rigid rotor and harmonic oscillator, with Grimme's free-rotor entropy for soft modes, at 1 mol/L. Each state is the lowest arrangement that was found for it, with no symmetry number or entropy of conformers, so values are for one bond. Changes of conformer and of hydrogen bonds, the moves of protons away from an intermediate's centre or within the reactants' and products' complexes, and a metal's uptake of water are all taken to be fast.", "barriers_and_rates": "The barrier is the largest rise in free energy along the path, from the separate reactants, their complex, or any intermediate that is reached before that rise's top. B3LYP-D4, with estimated thermal terms, judges which minima off the path are so reached. But where such a minimum seemed deep enough to raise the barrier, and its way in lay within about 30 kJ/mol of that top, ωB97M-V at 25 °C settles it for all methods. Every method's barrier is along the path that is lowest by ωB97M-V, which needn't be its own lowest. Rates are Eyring's, with no tunnelling or recrossing. The continuum is that of pure water at 25 °C at every temperature, which is a rough stand-in for a hot or concentrated bath, and its own entropy is counted in the energy. Bringing molecules together costs a gas's entropy here, so a barrier from the separate reactants probably grows too fast with temperature, by roughly 15 kJ/mol in 100 K, and these rates give no reliable activation energy."}, "known_errors": "These calculations missed their check against measurements, in every method. On 31 measured rates of molecules in water, ωB97M-V's barriers are 13 kJ/mol (17%) off on average, which is over a hundredfold in rate. It orders 49 of 53 clearly different pairs of molecules' rates rightly, but its differences are about as far off as the measured ones are large. Against 19 etch rates of Si, Ge and their compounds, each taken as one site's barrier, it's 27 kJ/mol (30%) off, and orders only 16 of 21 clear pairs rightly, so it doesn't predict selectivities. Its 22 activation energies are 30 kJ/mol (51%) too low on average. No molecule tested an oxidation, fluoride's attack on Si, or any bond of Si or Ge but Si–O, and nothing tested HfO₂, ZrO₂, a low-k film or any III–V compound but AlN. For metals, ωB97M-V's barriers are 15 kJ/mol (29%) too low on average for eight exchanges on dissolved Al and Ga. Against nine etch rates of metals' oxides they are 44 (54%) too low, and order only 8 of 14 clear pairs rightly. Water's own path also runs in such a bath, so a barrier above water's doesn't mean that this etchant slows the step. In our own tests, three new searches in place of the one, with an earlier and less thorough way of following them up, moved 102 barriers by 4 kJ/mol (6%) on average, 13 of them by over 10, and by at most 26. Converging and vibrating the structures again in a triple-zeta basis on every atom moved 21 smaller cases' barriers by 1.2 kJ/mol (1.4%) on average, and by at most 4. The forces leave out the grid's response. Adding it, on a finer grid, moved 34 structures' free energies by 0.3 kJ/mol on average (0.4% of a typical barrier), and by at most 3.", "separate_reactants": {"about": "The zero of every level is the cluster alone at 1 mol/L, and the etchant together with its waters at 1 mol/L, each in the continuum. Its metal has taken up no more water there, so the other levels include any that it then binds.", "cluster": {"centre": "Hf6", "centre's_charge": 1.92, "centre's_neighbours": [{"atoms": "Hf6–O5", "group": "O(Hf), which leaves", "length_ang": 1.962, "bond_order": 0.92, "charge": -0.86, "hydrogen_bonds_accepted": 0}, {"atoms": "Hf6–O7", "group": "OH", "length_ang": 1.98, "bond_order": 0.88, "charge": -0.89, "hydrogen_bonds_accepted": 0, "angle_from_the_leaving_atom": 102}, {"atoms": "Hf6–O8", "group": "OH", "length_ang": 1.989, "bond_order": 0.87, "charge": -0.87, "hydrogen_bonds_accepted": 0, "angle_from_the_leaving_atom": 111}, {"atoms": "Hf6–F9", "group": "F", "length_ang": 1.979, "bond_order": 0.7, "charge": -0.58, "hydrogen_bonds_accepted": 0, "angle_from_the_leaving_atom": 111}], "highest_filled_eV": -11.003, "lowest_empty_eV": 0.509, "imaginary_modes_counted_as_real_per_cm": ["34i"]}, "etchant_with_its_waters": {"molecules": "OH⁻ + 3 H₂O", "highest_filled_eV": -9.85}}, "mechanism": "hydrolysis, in which the metal's uptake of water isn't counted as a step of its own", "lowest_path_found": [{"point": "the reactants' complex", "molecules": "Hf₂H₁₂O₁₀F⁻", "free_energy_at_25_C_kJ_per_mol": {"ωB97M-V": -165.3, "PBE0-D3(BJ)": -128.6, "r²SCAN-D4": -150.5, "LC-ωPBE-D3(BJ)": -156.3, "ωB97M-V in C-PCM": -230.1}, "energy_without_thermal_terms_by_ωB97M-V_kJ_per_mol": -242.0, "centre": "Hf6", "centre's_charge": 1.74, "centre's_neighbours": [{"atoms": "Hf6–O5", "group": "OH(Hf), which leaves", "length_ang": 2.182, "bond_order": 0.47, "charge": -0.83, "hydrogen_bonds_accepted": 0}, {"atoms": "Hf6–O7", "group": "OH", "length_ang": 2.033, "bond_order": 0.79, "charge": -0.89, "hydrogen_bonds_accepted": 0, "angle_from_the_leaving_atom": 164}, {"atoms": "Hf6–O8", "group": "OH", "length_ang": 2.03, "bond_order": 0.81, "charge": -0.89, "hydrogen_bonds_accepted": 0, "angle_from_the_leaving_atom": 98}, {"atoms": "Hf6–F9", "group": "F", "length_ang": 2.034, "bond_order": 0.6, "charge": -0.62, "hydrogen_bonds_accepted": 0, "angle_from_the_leaving_atom": 87}, {"atoms": "Hf6–O10", "group": "OH", "length_ang": 2.1, "bond_order": 0.6, "charge": -0.88, "hydrogen_bonds_accepted": 1, "angle_from_the_leaving_atom": 84}, {"atoms": "Hf6–O12", "group": "OH₂", "length_ang": 2.286, "bond_order": 0.34, "charge": -0.74, "hydrogen_bonds_accepted": 0, "angle_from_the_leaving_atom": 79}]}, {"point": "saddle 1", "what": "Between the two ends of its descents, Hf6–O5 breaks.", "unstable_mode_per_cm": "75i", "that_mode_mostly_changes": ["O5–Hf6"], "free_energy_at_25_C_kJ_per_mol": {"ωB97M-V": -108.5, "PBE0-D3(BJ)": -77.7, "r²SCAN-D4": -98.8, "LC-ωPBE-D3(BJ)": -98.8, "ωB97M-V in C-PCM": -167.3}, "energy_without_thermal_terms_by_ωB97M-V_kJ_per_mol": -188.4, "centre": "Hf6", "centre's_charge": 1.8, "centre's_neighbours": [{"atoms": "Hf6–O5", "group": "OH(Hf), which leaves", "length_ang": 3.15, "bond_order": 0.07, "charge": -0.9, "hydrogen_bonds_accepted": 0}, {"atoms": "Hf6–O7", "group": "OH", "length_ang": 2.0, "bond_order": 0.86, "charge": -0.87, "hydrogen_bonds_accepted": 0, "angle_from_the_leaving_atom": 173}, {"atoms": "Hf6–O8", "group": "OH", "length_ang": 2.054, "bond_order": 0.7, "charge": -0.9, "hydrogen_bonds_accepted": 1, "angle_from_the_leaving_atom": 61}, {"atoms": "Hf6–F9", "group": "F", "length_ang": 2.022, "bond_order": 0.63, "charge": -0.61, "hydrogen_bonds_accepted": 0, "angle_from_the_leaving_atom": 83}, {"atoms": "Hf6–O10", "group": "OH", "length_ang": 2.083, "bond_order": 0.63, "charge": -0.88, "hydrogen_bonds_accepted": 1, "angle_from_the_leaving_atom": 84}, {"atoms": "Hf6–O12", "group": "OH", "length_ang": 2.084, "bond_order": 0.63, "charge": -0.87, "hydrogen_bonds_accepted": 1, "angle_from_the_leaving_atom": 76}]}, {"point": "the products' complex", "molecules": "HfH₈O₆ + HfH₄O₄F⁻", "free_energy_at_25_C_kJ_per_mol": {"ωB97M-V": -113.1, "PBE0-D3(BJ)": -86.1, "r²SCAN-D4": -103.9, "LC-ωPBE-D3(BJ)": -104.7, "ωB97M-V in C-PCM": -167.2}, "energy_without_thermal_terms_by_ωB97M-V_kJ_per_mol": -188.7, "centre": "Hf6", "centre's_charge": 1.83, "centre's_neighbours": [{"atoms": "Hf6–O5", "group": "OH(Hf), which leaves", "length_ang": 3.809, "bond_order": 0, "charge": -0.9, "hydrogen_bonds_accepted": 0}, {"atoms": "Hf6–O7", "group": "OH", "length_ang": 2.026, "bond_order": 0.8, "charge": -0.9, "hydrogen_bonds_accepted": 0}, {"atoms": "Hf6–O8", "group": "OH", "length_ang": 2.026, "bond_order": 0.76, "charge": -0.88, "hydrogen_bonds_accepted": 1}, {"atoms": "Hf6–F9", "group": "F", "length_ang": 2.028, "bond_order": 0.62, "charge": -0.61, "hydrogen_bonds_accepted": 0}, {"atoms": "Hf6–O10", "group": "OH", "length_ang": 2.083, "bond_order": 0.64, "charge": -0.87, "hydrogen_bonds_accepted": 1}, {"atoms": "Hf6–O12", "group": "OH", "length_ang": 2.06, "bond_order": 0.68, "charge": -0.86, "hydrogen_bonds_accepted": 1}]}], "barrier": {"at_25_C_kJ_per_mol": {"ωB97M-V": 56.8, "PBE0-D3(BJ)": 50.9, "r²SCAN-D4": 51.6, "LC-ωPBE-D3(BJ)": 57.5, "ωB97M-V in C-PCM": 62.9}, "range_over_the_methods_kJ_per_mol": 12.0, "that_range_as_percent_of_ωB97M-V's_barrier": 21, "by_ωB97M-V_it_runs": "from the reactants' complex to saddle 1", "its_parts_by_ωB97M-V_kJ_per_mol": {"energy_in_a_vacuum": 59.2, "the_continuum": -5.7, "zero_point_energy": 1.8, "thermal_enthalpy": -2.5, "minus_T_times_entropy": 3.9}, "the_same_rise_by_the_structures'_B3LYP-D4_kJ_per_mol": 47.8}, "rates": [{"celsius": 25, "barrier_by_ωB97M-V_kJ_per_mol": 56.8, "log10_of_the_rate_per_second_with_1_mol_per_L_of_etchant": {"ωB97M-V": 2.8, "PBE0-D3(BJ)": 3.9, "r²SCAN-D4": 3.7, "LC-ωPBE-D3(BJ)": 2.7, "ωB97M-V in C-PCM": 1.8}}, {"celsius": 80, "barrier_by_ωB97M-V_kJ_per_mol": 57.7, "log10_of_the_rate_per_second_with_1_mol_per_L_of_etchant": {"ωB97M-V": 4.3, "PBE0-D3(BJ)": 5.2, "r²SCAN-D4": 5.1, "LC-ωPBE-D3(BJ)": 4.2, "ωB97M-V in C-PCM": 3.5}}], "net_reaction": {"about": "That bond's reaction with the neutral reagent, between separate molecules in the continuum with no explicit water, each at 1 mol/L but for water, which is pure. Against eight measured equilibria, ωB97M-V's net reactions are 28 kJ/mol (109%) too favourable for the four in which HF replaces a borate's OH, and 6 (47%) off on average for the rest.", "smiles": "O + [OH][Hf]([OH])([OH])[O][Hf]([OH])([OH])[F] >> [OH][Hf]([OH])([OH])[F] + [OH][Hf]([OH])([OH])[OH]", "free_energy_at_25_C_kJ_per_mol": {"ωB97M-V": 3.7, "PBE0-D3(BJ)": 5.6, "r²SCAN-D4": 5.7, "LC-ωPBE-D3(BJ)": 3.1, "CCSD(T)": 11.0, "ωB97M-V in C-PCM": -1.0}, "energy_without_thermal_terms_by_ωB97M-V_kJ_per_mol": 38.4}, "starts_in_the_search": 11134, "series": ["M(OH)₂F–OM(OH)₃, in which what changes is the element M", "Hf(OH)₂F–OHf(OH)₃ with each etchant"], "structures_ang": {"the separate cluster": ["O 1.640 -1.171 -0.438", "Hf 0.904 -0.185 1.151", "O 0.661 -1.398 2.707", "O 2.119 1.329 1.581", "O -0.874 0.432 0.547", "Hf -1.859 0.207 -1.135", "O -0.525 -0.728 -2.261", "O -2.336 1.966 -1.932", "F -3.474 -0.909 -0.883", "H 2.053 -2.045 -0.393", "H 1.219 -1.439 3.496", "H 1.900 2.271 1.595", "H 0.303 -0.984 -1.795", "H -1.731 2.655 -2.241"], "the reactants' complex": ["O 0.054 2.078 0.697", "Hf 1.797 1.013 0.135", "O 2.684 2.613 -0.764", "O 3.142 -0.373 -0.577", "O 0.539 -0.704 0.729", "Hf -1.467 -1.532 0.502", "O -3.483 -1.743 0.345", "O -0.936 -3.448 0.090", "F -1.409 -1.952 2.491", "O -1.264 -0.859 -1.478", "O 0.649 0.776 -1.856", "O -1.960 0.613 1.120", "O 2.729 1.215 1.930", "H -0.130 2.925 0.269", "H 2.491 2.916 -1.661", "H 2.943 -1.309 -0.712", "H -4.144 -1.045 0.443", "H -0.781 -3.767 -0.809", "H 1.105 -1.346 1.187", "H -0.140 0.121 -1.770", "H 1.194 0.454 -2.589", "H -2.762 1.001 0.740", "H -1.183 1.276 0.944", "H 2.382 1.797 2.620", "H -2.050 -0.720 -2.023"], "saddle 1": ["O 3.110 0.255 -1.855", "Hf 2.095 0.251 -0.088", "O 3.399 -0.873 1.001", "O 0.646 0.458 1.716", "O 0.799 -1.274 -0.511", "Hf -2.329 -0.932 -0.374", "O -4.322 -0.935 -0.202", "O -1.441 -2.326 0.843", "F -2.282 -2.295 -1.867", "O -1.878 0.484 1.086", "O 0.561 1.552 -1.179", "O -1.718 0.509 -1.750", "O 2.830 2.019 0.662", "H 3.932 -0.239 -1.978", "H 3.337 -1.838 1.007", "H -0.347 0.479 1.499", "H -4.783 -0.464 0.506", "H -1.353 -2.136 1.788", "H 0.246 -1.792 0.103", "H 0.435 2.472 -0.908", "H -0.355 1.169 -1.419", "H 0.811 1.196 2.321", "H -1.747 0.278 -2.689", "H 2.469 2.572 1.366", "H -2.116 1.408 0.923"], "the products' complex": ["O 3.448 0.147 -1.641", "Hf 2.226 0.195 -0.010", "O 3.496 -0.670 1.337", "O 0.624 0.319 1.675", "O 1.213 -1.489 -0.476", "Hf -2.567 -1.029 -0.440", "O -4.490 -0.824 0.162", "O -1.364 -2.511 0.237", "F -3.240 -2.153 -1.988", "O -1.894 0.231 1.077", "O 0.597 1.260 -1.243", "O -1.739 0.275 -1.803", "O 2.636 2.122 0.578", "H 4.162 0.785 -1.776", "H 4.118 -0.140 1.854", "H -0.367 0.295 1.439", "H -4.686 -0.358 0.987", "H -1.299 -2.720 1.180", "H 0.346 -1.866 -0.230", "H 0.469 2.207 -1.090", "H -0.312 0.870 -1.469", "H 0.738 1.064 2.283", "H -1.835 0.088 -2.748", "H 2.026 2.812 0.866", "H -2.304 1.093 1.238"]}, "run_times": ["search by a learned potential (OrbMol-v2) plus a model of solvation (25 atoms): 569 s on 32 vCPUs (AMD EPYC).", "convergence of saddles, with the descents to their ends, by B3LYP-D4 in C-PCM water, in PySCF (25 atoms): 873 s on 16 vCPUs (Intel Xeon).", "relaxation of the lowest candidates by B3LYP-D4 in C-PCM water, in PySCF, 2 runs (25 atoms): 608 to 700 s each on 16 vCPUs (AMD EPYC).", "search by a learned potential (OrbMol-v2) plus a model of solvation, 5 runs (11 to 25 atoms): 147 to 782 s each on 16 vCPUs (AMD EPYC).", "vibrations by B3LYP-D4 in C-PCM water, in PySCF, 3 runs (25 atoms): 591 to 874 s each on 32 vCPUs (AMD EPYC, Intel Xeon).", "def2-TZVPD single points in PySCF, in four functionals in SMD water, and in ωB97M-V also in C-PCM and a vacuum, 3 runs (25 atoms): 639 to 839 s each on 8 vCPUs (AMD EPYC, Intel Xeon).", "relaxation of the lowest candidates by B3LYP-D4 in C-PCM water, in PySCF (14 atoms): 360 s on 8 vCPUs (AMD EPYC).", "vibrations by B3LYP-D4 in C-PCM water, in PySCF (14 atoms): 336 s on 16 vCPUs (AMD EPYC).", "relaxation of the lowest candidates by B3LYP-D4 in C-PCM water, in PySCF, 4 runs (3 to 11 atoms): 17 to 189 s each on 4 vCPUs (AMD EPYC).", "vibrations by B3LYP-D4 in C-PCM water, in PySCF, 4 runs (3 to 11 atoms): 7 to 174 s each on 4 vCPUs (AMD EPYC).", "search by a learned potential (OrbMol-v2) plus a model of solvation, 3 runs (3 to 9 atoms): 10 to 290 s each on 4 vCPUs (AMD EPYC).", "def2-TZVPD single points in PySCF, in four functionals in SMD water, and in ωB97M-V also in C-PCM and a vacuum, 5 runs (3 to 14 atoms): 18 to 405 s each on 4 vCPUs (AMD EPYC)."]}